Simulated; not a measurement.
{"formula": "LiSrEuTeO6", "space_group": "Pc", "property": "magnetic ordering temperature, exchange couplings and magnons", "method": {"name": "r²SCAN+U (U = 5.4 eV on Eu) linear response, with a classical Monte Carlo", "program": "The DFT code and UppASD 6.0.2", "known_error": "Our tests had too few crystals with such spins to give its error."}, "notes": ["These values belong to the calculated collinear order, which may well not be the real one, and another order would have others.", "The spins are turned slightly, with all the electrons free to relax, and the energy is mapped on E = −Σ J e·e over pairs of unit vectors, so a positive J favours parallel spins.", "The response is on a k-mesh of 72 points, with 212 empty bands and a smearing of 0.05 eV.", "The Curie–Weiss temperature is much rougher than an ordering temperature, and can have the wrong sign where couplings compete.", "With the same couplings, quantum spins S would have mean-field and Curie–Weiss temperatures (S + 1)/S times as large as these classical ones.", "The model leaves out the spins' dipolar energy, which matters where they order at a few kelvin.", "With a U the couplings and magnons may still be too strong. Classical spins order too low, which can hide that in the temperature.", "The values leave out spin–orbit coupling.", "The remaining notes are on the crystal's structure and ground state.", "r²SCAN puts Eu's filled 4f levels too high, which narrows the gap of a compound of divalent Eu or closes it, and its volume can be 5% too small. It also binds trivalent Eu too weakly, by about 0.6 eV for each Eu atom beyond its usual error, in our test against measurement.", "Beside the open 4f shell of trivalent Ce, Eu or Yb, the gap in r²SCAN usually opens at the 4f levels, and was 4 to 8 times too narrow in our tests on five oxides.", "r²SCAN can choose the wrong magnetic order, or give one to a crystal that really has none."], "caution": "Some of these results are doubtful; see the notes after them.", "structure": {"cell": {"a": 5.553, "b": 5.685, "c": 9.576, "beta": 125.14}, "sites": [["Li", "2a", 0, 0.2418, 0], ["Sr", "2a", 0.2435, 0.7857, 0.2512], ["Eu", "2a", 0.7587, 0.3052, 0.255], ["Te", "2a", 0.4992, 0.2453, 0.5], ["O", "2a", 0.1668, 0.0661, 0.4544], ["O", "2a", 0.2645, 0.4808, 0.9624], ["O", "2a", 0.3546, 0.2271, 0.2619], ["O", "2a", 0.6785, 0.2798, 0.74], ["O", "2a", 0.721, 0.0408, 0.0473], ["O", "2a", 0.8056, 0.4433, 0.5278]], "relaxed_in": "r²SCAN", "starting_structure": "a calculated one from the Materials Project"}, "values": {"curie_temperature_K": null}, "ground_state": {"method": "r²SCAN", "program": "dft", "energy_above_hull_meV_per_atom": 23, "magnetic_order": "ferromagnetic"}, "notes_on_the_results": {"notes": ["None of the figures below is given as a value, since its Eu has the moment of the trivalent ion, whose real orbital moment cancels its spin, so that the real crystal may lack the model's spins on Eu.", "In this calculation it is an insulator. Its spins are Eu 6.00 μB, with what they induce around them.", "The chief couplings in meV, each with the first atom's number of such neighbours: Eu–Eu −0.05 (2 at 5.28 Å), −0.06 (2 at 5.30 Å), +0.05 (2 at 5.55 Å), −0.01 (2 at 5.69 Å), +0.03 (2 at 5.91 Å), +0.03 (2 at 5.93 Å).", "All of one atom's couplings add up to: Eu −0.05 meV. The model fades them out between 7 and 14 Å, and each sum is of the faded ones, though the chief couplings are given whole.", "Cooled in UppASD, the model ends in another collinear order, 0.25 meV per spin below this order. In that state the Eu–Eu pairs at 5.28 Å that are parallel in this order have a mean cosine of −1.00, and the Eu–Eu pairs at 5.30 Å that are parallel in this order have a mean cosine of −1.00.", "In a classical Monte Carlo (UppASD) the cooled state orders at 1.3 K, against 1.8 K in mean field. That state isn't the collinear order that was calculated. Couplings from small turns may not hold so far from the calculated order, so they suggest only that turning some spins would lower it. The Curie–Weiss temperature is −0.20 K for these classical spins.", "In our tests this response put near neighbours' couplings up to about 4 meV too far in favour of the order that it started from. With couplings as weak as these, that can decide whether the order is stable, and raise its temperature and its magnons' energies and speeds.", "The remaining notes are on the crystal's structure and ground state.", "Its Eu has a moment of about 6 μB, which marks it as trivalent, or nearly so. The real trivalent ion has no moment in its ground state, since its orbital moment, which is left out here, cancels its spin. r²SCAN also puts its one empty majority-spin 4f level at or just above the Fermi level, which closes any real gap or makes it far too narrow."]}, "run_times": {"this_property": ["r²SCAN+U single point (20 atoms, 75 k-points, spin-polarised, light settings): 15 s on 16 vCPUs (Intel Xeon).", "r²SCAN+U single point with exchange couplings (20 atoms, 72 k-points, spin-polarised): 7.8 min on 16 vCPUs (Intel Xeon).", "UppASD, classical Heisenberg Monte Carlo temperature scan with the model's ground state (2 spins and 86 couplings per cell, supercells of some thousands of spins): 46 s on 16 vCPUs (AMD EPYC).", "Together these used 2.3 vCPU-hours."]}}